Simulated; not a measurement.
{"formula": "LiLaPH", "space_group": "P4/nmm", "property": "relaxed structure and formation energy", "method": {"name": "r²SCAN", "program": "dft", "known_error": "On compounds other than oxides and halides in our tests, it missed measured formation enthalpies by 0.06 eV per atom and volumes by 1.6% on average. Its competing phases and elements may have used any of our builds. Put on one zero, their energies agreed within 0.13 meV per atom in nine of ten, but about one magnetic run in fifty ended in another state."}, "notes": ["A learned potential took the relaxation's first steps, and DFT finished it. No distortion of lower symmetry was looked for, except any that an order of spins or orbitals brings, so the crystal may be unstable against one.", "The hull is built from a list of measured and predicted phases of these elements, in the same method. Most of those were relaxed by a learned potential and then loosely by DFT, which in a few left the potential's cell as it was.", "The formation energy leaves out zero-point energy, which matters with so much hydrogen.", "The formation energy is relative to bcc Li, double hcp La, black P (measured enthalpies usually start from red P or else from white P, which lies higher) and H₂ molecules.", "Our list of phases has no other structure of this formula, so none was compared."], "structure": {"origin_choice": 2, "cell": {"a": 4.02, "c": 8.36}, "sites": [["Li", "2a", 0.75, 0.25, 0], ["La", "2c", 0.25, 0.25, 0.3281], ["P", "2c", 0.25, 0.25, 0.8111], ["H", "2b", 0.75, 0.25, 0.5]], "relaxed_in": "r²SCAN", "before_relaxation": {"source": "a calculated one from the Alexandria database", "space_group": "P4/nmm", "origin_choice": 2, "cell": {"a": 4.029, "c": 8.227}, "sites": [["Li", "2a", 0.75, 0.25, 0], ["La", "2c", 0.25, 0.25, 0.3294], ["P", "2c", 0.25, 0.25, 0.8085], ["H", "2b", 0.75, 0.25, 0.5]]}}, "values": {"formation_energy_eV_per_atom": -1.141, "energy_above_hull_meV_per_atom": 5, "cohesive_energy_eV_per_atom": 3.95, "band_gap_eV": 0.77, "gap_is_direct": false, "least_direct_gap_eV": 0.83, "density_g_per_cm3": 4.37, "volume_Å3_per_atom": 16.88, "magnetic_order": "none", "dimensions_of_bonding": 3, "is_polar": false, "nearest_neighbours_Å": {"La–H": 2.47, "Li–P": 2.56}, "neighbours": {"Li": "4 P at 2.56 Å [LiP₄ tetrahedron, angles 104 to 112°]", "La": "4 H at 2.47 Å and 4 P at 3.07 Å [1 more P at 4.04 Å]", "P": "4 Li at 2.56 Å and 4 La at 3.07 Å", "H": "4 La at 2.47 Å"}, "shortest_distances_of_other_pairs_Å": {"Li–Li": 2.84, "Li–La": 3.4}, "lowest_mixture_of_other_formulas": [{"formula": "LiH", "space_group": "Fm-3m", "share_of_atoms": 0.5, "formation_energy_eV_per_atom": -0.468, "structure_is_from": "the Materials Project"}, {"formula": "LaP", "space_group": "Fm-3m", "share_of_atoms": 0.5, "formation_energy_eV_per_atom": -1.823, "structure_is_from": "the Materials Project"}], "energy_above_that_mixture_meV_per_atom": 5}, "notes_on_the_results": {"notes": ["Through its 4 P, Li shares edges with 4 Li and 4 La, and corners with 4 Li (Li–P–Li 104°) and 8 La. Through its 4 P and 4 H, La shares faces with 4 La, edges with 4 Li and 4 La, and corners with 8 Li and 4 La.", "No moments survive from a start with parallel spins.", "The band gap is indirect, from Z to Γ. The least direct gap lies at Z.", "At its size, the gap in r²SCAN is typically 20 to 40% too narrow, by our tests, and can be under half the real one."]}, "run_times": {"relaxation_and_ground_state": ["The learned potential PET-MAD, first guess at the structure, which DFT may not use (8 atoms): 12 s on 4 vCPUs (AMD EPYC).", "r²SCAN single point, 3 runs (8 atoms): from 6 s (64 k-points, spin-polarised) to 10 s (294 k-points) on 4 vCPUs (Intel Xeon), summing to 24 s.", "r²SCAN relaxation (8 atoms, 128 k-points, 6 steps): 12 s on 4 vCPUs (Intel Xeon).", "r²SCAN single point with band energies, 2 runs (8 atoms, 192 k-points): 10 s (bands at 6 k-points) and 13 s (bands at 94 k-points) on 4 vCPUs (Intel Xeon).", "Together these used 4.7 vCPU-minutes."]}}